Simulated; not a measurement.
{"material": "amorphous Ge₀.₈Hf₀.₂O₂ on GaN", "family": "amorphous insulators on GaN and silicon carbide", "design": {"channel": "GaN", "host": "Ge", "guest": "Hf", "share": 0.2, "nitrogen": 0}, "what": "one cell of amorphous Ge₀.₈Hf₀.₂O₂", "formula": "Hf7Ge28O70", "method": "Quenched from the melt with the learned potential PET-MAD, which also gave the vibrations, and relaxed with its cell in r²SCAN (our DFT code). The gap with vibrations is from one snapshot, so its difference from the gap at rest is noisy. A gap is at Γ. It passes over one filled level for every 20 anions, and up to as many empty ones that are spread over fewer than ten atoms. The optical permittivity is from r²SCAN in VASP.", "check_against_measurements": {"summary": "Barriers for holes were compared with 18 photoemission values from three groups, mostly of simple oxides on GaN. A change of insulator within one group's values was 0.63 eV off, against 1.03 eV for predicting no change, but among the metal oxides alone it was hardly better than predicting no change. Barriers for electrons failed the same check (1.6 eV off, no better than no change), and oxynitrides, the interface's own dipole and the other properties are unchecked.", "properties": {"barrier for holes": {"bar": "missed, with an error in a change of 0.63 eV, where 0.5 was allowed and predicting no change gives 1.03", "least_change_taken_as_resolved": "0.65 eV"}}, "failed": {"barrier for electrons": "an error in a change of 1.63 eV, against a bar of 0.50 and 1.60 for predicting no change"}}, "known_limit": "Against 12 measured cases on GaN and SiC, ten of this method's conduction edges were within about 0.8 eV, as often high as low. MgO's was about 3 eV too low, and that of an oxide of Al and Ti 1.5 eV too high. So a change in the barrier for electrons between insulators was no better than predicting none.", "caveats": ["By our own rule, a cell is partly crystallised if its cations' strongest Bragg peak is over half a perfect crystal's. Glassy ones have 0.15 to 0.4 of it, and some lie between.", "The hybrid's gaps of these glasses can miss those of real films by about 2 eV either way. Silica's is 9.9 eV against a measured 8.9 (Afanas'ev and Stesmans, 2000), and MgO's barriers on GaN are 2.3 eV for holes and 0.1 for electrons, against a measured 1.2 and 2.8 (Supardan and colleagues, 2019)."], "quench_ps": 14.4, "partly_crystallised": false, "density_g_cm3": 4.28, "optical_permittivity_zz": 2.706, "gap_ev": {"r2scan": 3.625, "hse06": 4.806, "dielectric_dependent_pbe0": 6.817, "dielectric_dependent_pbe0_with_vibrations": 6.415}, "cations": {"Ge": {"anions_around": 4.0, "median_bond_angstrom": 1.747}, "Hf": {"anions_around": 5.714, "median_bond_angstrom": 2.035}}, "largest_force_left_ev_angstrom": 0.052, "structure_from_learned_potential": {"lattice_angstrom": [[11.914, 0.0, 0.0], [0.0, 11.914, 0.0], [0.0, 0.0, 11.914]], "sites_fractional": [["O", 0.7867, 0.3247, 0.2989], ["O", 0.4532, 0.4616, 0.0912], ["O", 0.8306, 0.9273, 0.3282], ["O", 0.319, 0.0379, 0.0126], ["O", 0.2444, 0.8298, 0.5727], ["O", 0.1797, 0.0682, 0.4313], ["O", 0.6733, 0.1005, 0.249], ["Hf", 0.2517, 0.0104, 0.5649], ["Ge", 0.0106, 0.0984, 0.0949], ["O", 0.5594, 0.3048, 0.9228], ["Ge", 0.4535, 0.1707, 0.6918], ["O", 0.2641, 0.6828, 0.7842], ["O", 0.0546, 0.4295, 0.5965], ["Hf", 0.0454, 0.1006, 0.7609], ["Hf", 0.5518, 0.4579, 0.6371], ["O", 0.4069, 0.9831, 0.5233], ["Ge", 0.5892, 0.1039, 0.4983], ["O", 0.5022, 0.7238, 0.815], ["O", 0.269, 0.8191, 0.0938], ["O", 0.9622, 0.2686, 0.771], ["Ge", 0.6766, 0.384, 0.8826], ["Ge", 0.3729, 0.9183, 0.0783], ["Ge", 0.7664, 0.8022, 0.0644], ["O", 0.5151, 0.3287, 0.2748], ["O", 0.4028, 0.2317, 0.0839], ["O", 0.8792, 0.5844, 0.6431], ["Ge", 0.3977, 0.6441, 0.745], ["O", 0.878, 0.4839, 0.1381], ["O", 0.575, 0.8203, 0.5887], ["O", 0.4009, 0.6555, 0.5966], ["Ge", 0.4949, 0.1896, 0.9773], ["O", 0.8058, 0.785, 0.5699], ["O", 0.0917, 0.3336, 0.3642], ["O", 0.8348, 0.5309, 0.3784], ["Hf", 0.943, 0.5249, 0.5071], ["O", 0.0224, 0.658, 0.4548], ["Ge", 0.8171, 0.0663, 0.2736], ["O", 0.4548, 0.9721, 0.1939], ["O", 0.6418, 0.5916, 0.5779], ["Ge", 0.4121, 0.3488, 0.1732], ["O", 0.9804, 0.4439, 0.9348], ["O", 0.5338, 0.6671, 0.0707], ["O", 0.6642, 0.7467, 0.3872], ["Hf", 0.1027, 0.8041, 0.0853], ["Ge", 0.7616, 0.2944, 0.4414], ["Ge", 0.5418, 0.7511, 0.9504], ["Ge", 0.5896, 0.0202, 0.1586], ["O", 0.3017, 0.9243, 0.7954], ["O", 0.0737, 0.9704, 0.0701], ["O", 0.8699, 0.0752, 0.1367], ["Hf", 0.068, 0.1691, 0.3682], ["O", 0.5999, 0.9784, 0.4185], ["Ge", 0.5028, 0.8851, 0.4793], ["Ge", 0.3238, 0.7286, 0.4969], ["O", 0.6762, 0.8912, 0.16], ["O", 0.6836, 0.4212, 0.7453], ["O", 0.5886, 0.0884, 0.0286], ["O", 0.8691, 0.3462, 0.5312], ["O", 0.2472, 0.649, 0.4037], ["O", 0.5659, 0.0854, 0.6441], ["O", 0.4405, 0.4368, 0.4991], ["O", 0.4226, 0.7887, 0.4042], ["Ge", 0.2982, 0.0486, 0.8667], ["Ge", 0.8961, 0.7262, 0.6707], ["O", 0.688, 0.779, 0.9472], ["O", 0.4286, 0.1346, 0.8486], ["O", 0.316, 0.1348, 0.661], ["O", 0.9958, 0.1877, 0.9742], ["O", 0.9326, 0.9983, 0.8264], ["O", 0.0854, 0.1571, 0.206], ["Ge", 0.7918, 0.469, 0.2548], ["Hf", 0.1751, 0.8155, 0.7419], ["O", 0.6577, 0.5147, 0.2128], ["O", 0.7256, 0.1567, 0.4761], ["O", 0.0345, 0.7658, 0.6706], ["O", 0.8981, 0.8458, 0.0199], ["O", 0.1221, 0.9812, 0.6777], ["O", 0.6675, 0.5031, 0.9708], ["Ge", 0.115, 0.6698, 0.3437], ["O", 0.4812, 0.8776, 0.9883], ["O", 0.9056, 0.1373, 0.3643], ["Ge", 0.5036, 0.3366, 0.4208], ["O", 0.036, 0.1763, 0.5937], ["Ge", 0.008, 0.5048, 0.0698], ["O", 0.7958, 0.7255, 0.1875], ["O", 0.0518, 0.642, 0.0535], ["O", 0.4814, 0.1938, 0.4539], ["O", 0.4981, 0.3033, 0.682], ["O", 0.854, 0.7682, 0.8058], ["Ge", 0.9845, 0.3084, 0.6247], ["Ge", 0.9312, 0.3084, 0.9162], ["Ge", 0.5831, 0.5291, 0.0873], ["Ge", 0.6749, 0.7245, 0.5394], ["O", 0.7874, 0.2981, 0.9316], ["Ge", 0.743, 0.8183, 0.292], ["O", 0.0975, 0.3939, 0.1153], ["O", 0.0904, 0.7785, 0.2505], ["O", 0.4498, 0.5109, 0.7577], ["O", 0.1011, 0.5444, 0.2676], ["O", 0.1785, 0.1292, 0.8517], ["Ge", 0.9413, 0.8617, 0.8755], ["O", 0.2918, 0.371, 0.2524], ["Ge", 0.1501, 0.4073, 0.2518], ["O", 0.6409, 0.3694, 0.48], ["O", 0.0837, 0.8239, 0.8941]]}, "structure_after_r2scan": {"lattice_angstrom": [[11.959, -0.075, -0.297], [-0.075, 12.401, 0.368], [-0.297, 0.368, 11.537]], "sites_fractional": [["O", 0.7957, 0.333, 0.3065], ["O", 0.4569, 0.457, 0.0766], ["O", 0.8311, 0.9058, 0.3382], ["O", 0.3196, 0.0263, 0.0225], ["O", 0.2397, 0.8419, 0.5694], ["O", 0.1921, 0.0714, 0.4309], ["O", 0.6781, 0.0746, 0.258], ["Hf", 0.2589, 0.0153, 0.5772], ["Ge", 0.0068, 0.0798, 0.0955], ["O", 0.5637, 0.2963, 0.9327], ["Ge", 0.44, 0.1913, 0.6993], ["O", 0.2567, 0.6888, 0.7786], ["O", 0.0719, 0.4251, 0.5923], ["Hf", 0.0376, 0.0941, 0.7485], ["Hf", 0.5331, 0.4658, 0.6392], ["O", 0.4209, 0.9807, 0.5915], ["Ge", 0.5981, 0.1286, 0.5307], ["O", 0.4853, 0.7422, 0.8042], ["O", 0.2604, 0.8128, 0.101], ["O", 0.9703, 0.2616, 0.7653], ["Ge", 0.6765, 0.3734, 0.8811], ["Ge", 0.3699, 0.9043, 0.0889], ["Ge", 0.7632, 0.8045, 0.0558], ["O", 0.5226, 0.3269, 0.2725], ["O", 0.3989, 0.2318, 0.0868], ["O", 0.9008, 0.5799, 0.653], ["Ge", 0.3885, 0.6533, 0.7391], ["O", 0.8865, 0.48, 0.1304], ["O", 0.5958, 0.8138, 0.601], ["O", 0.3889, 0.6667, 0.5861], ["Ge", 0.4889, 0.1881, 0.9851], ["O", 0.8084, 0.7559, 0.5396], ["O", 0.1003, 0.3186, 0.3574], ["O", 0.8534, 0.5378, 0.37], ["Hf", 0.9567, 0.5276, 0.5123], ["O", 0.0522, 0.6496, 0.4679], ["Ge", 0.8226, 0.0419, 0.2787], ["O", 0.4607, 0.9523, 0.2042], ["O", 0.6275, 0.5916, 0.5755], ["Ge", 0.4147, 0.3483, 0.1664], ["O", 0.981, 0.4308, 0.9245], ["O", 0.545, 0.6554, 0.0546], ["O", 0.6447, 0.7464, 0.3739], ["Hf", 0.0942, 0.7976, 0.0765], ["Ge", 0.761, 0.3097, 0.4512], ["Ge", 0.5357, 0.7564, 0.9434], ["Ge", 0.5902, 0.0047, 0.1625], ["O", 0.2917, 0.9328, 0.7951], ["O", 0.07, 0.96, 0.0683], ["O", 0.8686, 0.0476, 0.1364], ["Hf", 0.0675, 0.1622, 0.3732], ["O", 0.6049, 0.0055, 0.4661], ["Ge", 0.5122, 0.9071, 0.5203], ["Ge", 0.3234, 0.7603, 0.4879], ["O", 0.6788, 0.8851, 0.153], ["O", 0.6693, 0.4102, 0.7365], ["O", 0.5778, 0.082, 0.032], ["O", 0.8736, 0.3595, 0.5393], ["O", 0.261, 0.7012, 0.37], ["O", 0.5691, 0.1271, 0.6792], ["O", 0.4382, 0.4427, 0.4843], ["O", 0.4268, 0.839, 0.4199], ["Ge", 0.2908, 0.047, 0.8729], ["Ge", 0.8976, 0.719, 0.66], ["O", 0.6781, 0.7963, 0.9334], ["O", 0.4131, 0.1415, 0.8565], ["O", 0.3071, 0.1473, 0.6573], ["O", 0.9892, 0.1753, 0.9734], ["O", 0.9225, 0.9918, 0.8071], ["O", 0.078, 0.141, 0.2082], ["Ge", 0.8039, 0.4711, 0.2498], ["Hf", 0.1693, 0.8203, 0.7366], ["O", 0.6672, 0.5109, 0.2059], ["O", 0.7333, 0.178, 0.5034], ["O", 0.0269, 0.7797, 0.6588], ["O", 0.8953, 0.8378, 0.0074], ["O", 0.1161, 0.9861, 0.6678], ["O", 0.6727, 0.4889, 0.9627], ["Ge", 0.1221, 0.665, 0.3406], ["O", 0.4715, 0.8654, 0.9972], ["O", 0.9067, 0.1144, 0.3708], ["Ge", 0.5053, 0.3448, 0.4192], ["O", 0.0356, 0.1824, 0.58], ["Ge", 0.0103, 0.502, 0.0546], ["O", 0.7946, 0.7223, 0.1831], ["O", 0.0511, 0.6358, 0.0368], ["O", 0.4852, 0.2083, 0.4719], ["O", 0.4576, 0.3253, 0.6938], ["O", 0.8469, 0.7641, 0.7892], ["Ge", 0.9969, 0.3095, 0.6188], ["Ge", 0.9352, 0.2981, 0.9108], ["Ge", 0.5885, 0.5209, 0.0741], ["Ge", 0.6662, 0.7175, 0.5288], ["O", 0.7916, 0.2903, 0.9225], ["Ge", 0.744, 0.805, 0.2888], ["O", 0.1093, 0.4061, 0.1129], ["O", 0.0629, 0.7582, 0.2391], ["O", 0.4474, 0.5283, 0.7618], ["O", 0.1227, 0.5345, 0.2915], ["O", 0.1672, 0.1175, 0.8527], ["Ge", 0.9314, 0.8583, 0.858], ["O", 0.3033, 0.3726, 0.2523], ["Ge", 0.1618, 0.4067, 0.2561], ["O", 0.6417, 0.3805, 0.4806], ["O", 0.075, 0.8256, 0.8851]]}, "run_times": ["r²SCAN and HSE06 on the channel's crystal in our DFT code (4 atoms): 11 s on 16 vCPUs (Intel Xeon).", "melt, quench and vibrations of the glass with PET-MAD, 6 runs (105 atoms): 1,583 to 1,987 s each on 4 vCPUs (AMD EPYC).", "r²SCAN relaxation of the glass in our DFT code, 6 runs (105 atoms): 256 to 707 s each on 16 vCPUs (Intel Xeon).", "levels of the glass in our DFT code, once with HSE06 and twice with dielectric-dependent PBE0, 6 runs (105 atoms): 606 to 902 s each on 16 vCPUs (Intel Xeon).", "melt and quench of the insulator on the channel with PET-MAD, 10 runs (297 atoms): 825 to 1,916 s each on 16 vCPUs (AMD EPYC, Intel Xeon).", "r²SCAN relaxation of the stack in our DFT code, 10 runs (387 atoms): 425 to 1,431 s each on 16 vCPUs (Intel Xeon)."]}